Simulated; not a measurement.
{"formula": "ZrZn2In", "space_group": "P4/mmm", "property": "relaxed structure and formation energy", "method": {"name": "r²SCAN", "program": "dft", "known_error": "On alloys and other crystals with few anions or none in our tests, it missed measured formation enthalpies by 0.05 eV per atom and volumes by 1.5% on average. Its competing phases and elements may have used one too. Put on one zero, their energies agreed within 0.13 meV per atom in nine of ten, but about one magnetic run in fifty ended in another state."}, "notes": ["A learned potential took the relaxation's first steps, and DFT finished it. No distortion of lower symmetry was looked for, except any that an order of spins or orbitals brings, so the crystal may be unstable against one.", "The hull is built from a list of measured and predicted phases of these elements, in the same method. Most of those were relaxed by a learned potential and then loosely by DFT, which in a few left the potential's cell as it was.", "In our tests the cohesive energies of 22 transition metals missed by 0.4 eV per atom on average, and a compound carries its elements' errors in proportion.", "The states at the Fermi level are averaged over about 0.1 eV.", "The formation energy is relative to ω-Zr (lower in r²SCAN than its usual form), hcp Zn and tetragonal In.", "Our list of phases has no other structure of this formula, so none was compared."], "values": {"formation_energy_eV_per_atom": -0.359, "energy_above_hull_meV_per_atom": 0, "cohesive_energy_eV_per_atom": 3.12, "band_gap_eV": 0.0, "states_at_fermi_level_per_eV_per_atom": 0.33, "unenhanced_sommerfeld_coefficient_mJ_per_K2_per_mol_of_atoms": 0.77, "density_g_per_cm3": 7.72, "volume_Å3_per_atom": 18.1, "magnetic_order": "none", "dimensions_of_bonding": 3, "is_polar": false, "nearest_neighbours_Å": {"Zn–In": 2.94, "Zr–Zn": 2.94}, "neighbours": {"Zr": "8 Zn at 2.94 Å and 4 In at 2.97 Å [cuboctahedron]", "Zn": "4 Zr at 2.94 Å, 4 In at 2.94 Å and 4 Zn at 2.97 Å [cuboctahedron]", "In": "8 Zn at 2.94 Å and 4 Zr at 2.97 Å [cuboctahedron]"}, "lowest_mixture_of_other_formulas": [{"formula": "Zr2Zn3In3", "space_group": "Pmmm", "share_of_atoms": 0.667, "formation_energy_eV_per_atom": -0.371, "structure_is_by_analogy": true}, {"formula": "ZrZn3", "space_group": "P6_3/mmc", "share_of_atoms": 0.333, "formation_energy_eV_per_atom": -0.322, "structure_is_from": "the Materials Project"}], "energy_above_that_mixture_meV_per_atom": -5}, "structure": {"cell": {"a": 4.2, "c": 4.106}, "sites": [["Zr", "1a", 0, 0, 0], ["Zn", "2e", 0, 0.5, 0.5], ["In", "1c", 0.5, 0.5, 0]], "relaxed_in": "r²SCAN", "before_relaxation": {"source": "a calculated one, made by putting other elements into a structure from the Materials Project or the Crystallography Open Database and relaxing it with the learned potential PET-OMat", "space_group": "P4/mmm", "cell": {"a": 4.243, "c": 4.134}, "sites": [["Zr", "1a", 0, 0, 0], ["Zn", "2e", 0, 0.5, 0.5], ["In", "1c", 0.5, 0.5, 0]]}}, "notes_on_the_results": {"notes": ["The relaxed crystal is itself among the listed phases, one from Alexandria.", "No lower state came from starting with parallel or opposed spins."]}, "run_times": {"relaxation_and_ground_state": ["r²SCAN single point, 10 runs: from 5 s (4 atoms, 432 k-points, light settings) to 15 s (8 atoms, 216 k-points, spin-polarised, light settings) on 4 vCPUs (AMD EPYC), summing to 97 s.", "r²SCAN relaxation (4 atoms, 500 k-points, 5 steps): 10 s on 4 vCPUs (AMD EPYC).", "r²SCAN relaxation (4 atoms, 2,816 k-points, 4 steps): 9 s on 16 vCPUs (AMD EPYC).", "r²SCAN single point with band energies (4 atoms, 588 k-points, bands at 270 k-points): 9 s on 4 vCPUs (AMD EPYC).", "Together these used 10 vCPU-minutes."]}}